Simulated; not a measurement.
{"formula": "La2Rh3PtP4", "space_group": "P-4m2", "property": "electric field gradients and quadrupole couplings", "method": {"name": "r²SCAN", "program": "dft", "known_error": "In our tests on 74 crystals, none a known magnet or with a U, 83 quadrupole couplings lay typically 10% from the measured ones, but small ones can be far off, and in four salts with nearly degenerate d orbitals Fe's Mössbauer splittings were mostly 1.6 to 3 times too large."}, "notes": ["The gradients are for atoms at rest. Vzz is the tensor's principal value of largest size. A coupling is the size of eQVzz/h, for the isotope's tabulated quadrupole moment Q (Stone, IAEA, INDC(NDS)-0833, 2021). A site's number counts its element's sites in the structure's order.", "Spin–orbit coupling is left out, which can move the gradients at and beside Pt. In our tests it moved some heavy elements' by next to nothing, and Bi's in Bi₂Se₃ by over half.", "The gradients are those of the magnetic state, whose order, uneven filling of the orbitals or slight distortion can give a site a gradient or an asymmetry that the structure's symmetry forbids. Where it makes a site's atoms differ, the largest is given. An NQR line leaves out the hyperfine field of that order, which would split it.", "The remaining notes are on the crystal's structure and ground state.", "The magnetic orders were compared without spin–orbit coupling, which is strong on Rh, and can change which is lowest."], "caution": "Some of these results are doubtful; see the notes after them.", "values": {"sites": {"La": {"Vzz_1e21_V_per_m2": -1.7, "asymmetry": 0.16, "Vzz_axis": "along c (towards a neighbouring Rh)", "isotope": "139La", "quadrupole_coupling_size_MHz": 8.48, "highest_NQR_line_MHz": 1.81}, "Rh1": {"Vzz_1e21_V_per_m2": -5.8, "asymmetry": 0.0}, "Rh2": {"Vzz_1e21_V_per_m2": -3.22, "asymmetry": 0.07}, "Pt": {"Vzz_1e21_V_per_m2": null}, "P1": {"Vzz_1e21_V_per_m2": -3.69, "asymmetry": 0.0}, "P2": {"Vzz_1e21_V_per_m2": -3.76, "asymmetry": 0.0}, "P3": {"Vzz_1e21_V_per_m2": -1.19, "asymmetry": 0.83}}}, "structure": {"cell": {"a": 4.231, "c": 9.608}, "sites": [["La", "2g", 0, 0.5, 0.2575], ["Rh", "1a", 0, 0, 0], ["Rh", "2g", 0, 0.5, 0.6086], ["Pt", "1b", 0.5, 0.5, 0], ["P", "1c", 0.5, 0.5, 0.5], ["P", "1d", 0, 0, 0.5], ["P", "2g", 0, 0.5, 0.8596]], "relaxed_in": "r²SCAN", "starting_structure": "a calculated one from the Alexandria database"}, "ground_state": {"method": "r²SCAN", "program": "dft", "energy_above_hull_meV_per_atom": 39, "magnetic_order": "antiferromagnetic", "kind_of_order_is_decided_in_this_method": false}, "notes_on_the_results": {"notes": ["In 10²¹ V/m², Vzz comes out as −11.4 (asymmetry 0.00) at Pt. That isn't given as a value, since it's what is left of large parts that cancel, on which our codes have disagreed.", "At Rh1, Rh2, P1, P2 and P3, a coarser mesh of k-points may change the gradient by up to a quarter, or by 0.04 × 10²¹ V/m² where it is small.", "Where the asymmetry is near 1, Vzz's sign and axis say little.", "The remaining notes are on the crystal's structure and ground state.", "The magnetic order is undecided, since the lowest states are too close to rank with confidence. DFT often gives a metal weak moments that the real one lacks, so this one's may not be real."]}, "run_times": {"this_property": ["r²SCAN single point with electric field gradients, 2 runs (20 atoms, spin-polarised): 79 s (288 k-points) and 1.7 min (576 k-points) on 16 vCPUs (AMD EPYC)."]}}